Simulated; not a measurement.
{"material": "MgIr₂ on ZnO(000-1)", "family": "contacts to zinc oxide and gallium oxide", "design": {"semiconductor": "ZnO", "face": "(000-1)", "contact": "MgIr2"}, "name": "MgIr₂ on ZnO(000-1)", "semiconductor": "ZnO", "semiconductor_face": "(000-1)", "contact": "MgIr2", "contact_structure": "relaxed from COD 7222586", "contact_space_group": "P6_3/mmc", "spin": "none, so any magnetic order is left out", "terminating_element": null, "segregated_element": null, "method": "Periodic cells of alternating semiconductor and contact, each with two interfaces and its own orientation of the contact, which takes the strain. The learned potential PET-MAD chose each cell's endings and arrangement. Our DFT code then relaxed all but the semiconductor's middle in r²SCAN (PAW, 480 eV). A barrier joins r²SCAN's Fermi level to the bulk's HSE06 band edges through the electrostatic potential in that middle, with spin–orbit coupling in the valence edge. It is the named face's, and the interface energy is the mean of that face's and the opposite one's. The interface energy is against the bulk semiconductor and the strained contact, whose strain energy is the learned potential's, at the chemical potentials given, which are in the middle of any range that is left free, and against the pure element for any added atoms. That with no reservoir has each cell at the potentials that favour it least, of those that the two crystals allow. A relaxation has settled once its forces are under 0.12 eV/Å and the next step promises under 0.03 eV, or once they are under 0.35 eV/Å and two steps have gained under 0.03 eV.", "check_against_measurements": {"summary": "This method failed its comparison with measurements on such contacts. Against published electron barriers of 28 contacts on ZnO and β-Ga₂O₃, it was 0.57 eV off (root mean square), and 0.28 eV too low on average. The difference between two contacts was 0.75 eV off, which is worse than the 0.25 eV of predicting none, as it makes barriers vary with the metal far more than measured ones do. Compounds and interface energies are unchecked. That comparison came before the search was made to favour stoichiometric faces, and a rerun of most of its cases was still worse than predicting none. The calculated gaps of ZnO and β-Ga₂O₃ are only 2.50 and 4.19 eV, against a measured 3.35 (as quoted in Allen's thesis, University of Canterbury, 2008) and 4.88 (as quoted by Mock et al., Physical Review B 96, 245205, 2017), so hole barriers are probably too low. So these values are this method's, and aren't known to be a real contact's.", "properties": {}}, "notes": ["on this polar face the barrier is rough, as the potential's slope in the semiconductor's middle is followed in a straight line to the face", "every interface is clean and at 0 K; the search lets the outer 3 to 4 Å of each crystal mix, which for a reactive metal can take up most or all of the contact, as that may be only 11 Å thick", "the search is short and can miss the lowest arrangement, and the barriers have no image lowering or band bending", "the k-mesh is shifted to leave out the zone's centre, so states at a band's very edge aren't sampled; a negative barrier means that the Fermi level lies in the band, and its size is rough", "VASP supplied the band edges' small steps from the k-mesh to the true extrema, and the spin–orbit shift", "in choosing the cells, any more or less O than a stoichiometric face has was priced at whichever end of the semiconductor's range of chemical potentials favours it least", "the search could add or remove outer atoms, so the element that meets the contact needn't be the one that usually ends this face"], "caution": "Some of these results are doubtful; see the notes after them.", "electron_barrier_eV": -0.14, "hole_barrier_eV": 2.64, "hse06_band_gap_eV": 2.5, "interface_energy_J_per_m2": -0.07, "interface_energy_with_no_reservoir_J_per_m2": 0.41, "values_are": "means over the cells", "cells_without_a_result": 0, "barrier_standard_error_eV": 0.27, "barrier_standard_error_is": "from the 0.27 eV by which such a contact's cells usually scatter", "chemical_potentials_against_the_elements_eV": {"Zn": -1.64, "O": -1.64, "Mg": -0.48, "Ir": -0.24}, "cells": [{"contact_face": "(0001)", "contact_strains_percent": [-4.2, -4.2], "area_angstrom2": 63.6, "formula": "Ir45Mg27O62Zn61", "electron_barrier_eV": -0.14, "hole_barrier_eV": 2.64, "interface_energy_J_per_m2": -0.07, "rough_electron_barrier_at_the_opposite_face_eV": -0.24, "k_mesh": [4, 4, 1], "largest_force_eV_per_angstrom": 0.11, "relaxation_settled": true, "thickest_mixed_layer_angstrom": 2.5, "contact_atoms": 72, "contact_atoms_over_3.6_angstrom_from_the_semiconductors": 50, "structure_from_the_learned_potential": {"lattice_angstrom": [[6.478, 5.61, 0.0], [-8.097, 2.805, 0.0], [1.468, -2.662, 40.82]], "species": ["Mg", "Mg", "Mg", "Ir", "Ir", "Ir", "Ir", "Ir", "Ir", "Ir", "Ir", "Ir", "Zn", "Mg", "Zn", "Zn", "Mg", "Zn", "O", "O", "O", "O", "O", "Mg", "Mg", "O", "Zn", "Zn", "Zn", "O", "O", "Zn", "O", "O", "O", "O", "O", "Zn", "Zn", "Zn", "Zn", "Zn", "Zn", "Zn", "Zn", "Zn", "Zn", "Zn", "O", "O", "O", "O", "O", "O", "O", "Zn", "Zn", "Zn", "Zn", "Zn", "Zn", "Zn", "O", "O", "O", "O", "O", "O", "O", "Zn", "Zn", "Zn", "Zn", "Zn", "Zn", "Zn", "O", "O", "O", "O", "O", "O", "O", "Zn", "Zn", "Zn", "Zn", "Zn", "Zn", "Zn", "O", "O", "O", "O", "O", "O", "O", "Zn", "Zn", "Zn", "Zn", "Zn", "Zn", "Zn", "O", "O", "O", "O", "O", "O", "O", "Zn", "Zn", "Zn", "Zn", "Zn", "Zn", "Zn", "O", "O", "O", "O", "O", "O", "O", "Zn", "Zn", "Zn", "Zn", "Zn", "Zn", "O", "O", "O", "O", "O", "O", "O", "Zn", "Mg", "Mg", "Mg", "Mg", "Mg", "Ir", "Ir", "Ir", "Ir", "Ir", "Ir", "Ir", "Ir", "Ir", "Mg", "Mg", "Mg", "Ir", "Ir", "Ir", "Mg", "Mg", "Mg", "Ir", "Ir", "Ir", "Ir", "Ir", "Ir", "Ir", "Ir", "Ir", "Mg", "Mg", "Mg", "Ir", "Ir", "Ir", "Mg", "Mg", "Mg", "Ir", "Ir", "Ir", "Ir", "Ir", "Ir", "Ir", "Ir", "Ir", "Mg", "Mg", "Mg", "Ir", "Ir", "Ir"], "cartesian_positions_angstrom": [[-5.921, 3.013, -15.148], [-0.999, 3.93, -15.098], [3.836, 4.874, -14.887], [0.591, 2.041, -13.642], [-0.156, 6.272, -13.52], [-2.629, 5.614, -13.547], [-4.316, 1.355, -13.436], [-1.822, 1.737, -13.375], [3.111, 2.39, -13.409], [1.642, 4.478, -13.31], [6.05, 5.313, -13.295], [-3.409, 3.436, -12.258], [-6.08, 3.053, -12.404], [-0.758, 3.95, -12.22], [-3.244, 5.711, -10.961], [-1.974, 2.83, -10.226], [3.212, 5.676, -10.884], [-1.745, 8.486, -10.762], [-6.493, 3.772, -10.138], [-0.109, 3.745, -10.302], [-1.632, 6.589, -10.109], [-1.702, 0.916, -9.984], [3.257, 3.804, -10.163], [1.665, 2.851, -10.864], [-4.761, 2.848, -9.972], [1.67, 6.517, -9.954], [0.086, 5.971, -10.877], [-1.636, 0.875, -8.024], [3.266, 3.759, -8.207], [-4.848, 2.853, -7.708], [1.609, 2.867, -7.569], [1.621, 6.444, -7.995], [-0.04, 5.589, -7.493], [0.008, -0.017, -7.467], [-1.56, 2.804, -7.518], [-3.243, 5.638, -7.495], [3.242, 5.568, -7.42], [-6.585, 3.811, -8.102], [-1.622, 6.553, -8.156], [-3.126, 3.815, -8.058], [0.015, 3.79, -8.262], [-4.862, 2.82, -5.584], [-3.248, 5.625, -5.503], [-1.597, 2.808, -5.504], [-0.018, 5.602, -5.508], [0.012, -0.006, -5.482], [1.616, 2.824, -5.563], [3.238, 5.601, -5.449], [-6.455, 3.756, -4.945], [3.226, 3.727, -4.903], [-3.243, 3.731, -4.952], [-1.627, 6.541, -4.904], [-1.61, 0.944, -4.91], [0.01, 3.739, -4.912], [1.603, 6.576, -4.942], [-6.478, 3.74, -2.929], [3.239, 3.74, -2.929], [-3.239, 3.74, -2.929], [-1.619, 6.545, -2.929], [-1.619, 0.935, -2.929], [0.0, 3.74, -2.929], [1.619, 6.545, -2.929], [-4.858, 2.805, -2.296], [-3.239, 5.61, -2.296], [-1.619, 2.805, -2.296], [0.0, 5.61, -2.296], [0.0, 0.0, -2.296], [1.619, 2.805, -2.296], [3.239, 5.61, -2.296], [-4.858, 2.805, -0.316], [-3.239, 5.61, -0.316], [-1.619, 2.805, -0.316], [0.0, 5.61, -0.316], [0.0, 0.0, -0.316], [1.619, 2.805, -0.316], [3.239, 5.61, -0.316], [-6.478, 3.74, 0.316], [3.239, 3.74, 0.316], [-3.239, 3.74, 0.316], [-1.619, 6.545, 0.316], [-1.619, 0.935, 0.316], [0.0, 3.74, 0.316], [1.619, 6.545, 0.316], [-6.478, 3.74, 2.296], [3.239, 3.74, 2.296], [-3.239, 3.74, 2.296], [-1.619, 6.545, 2.296], [-1.619, 0.935, 2.296], [0.0, 3.74, 2.296], [1.619, 6.545, 2.296], [-4.858, 2.805, 2.929], [-3.239, 5.61, 2.929], [-1.619, 2.805, 2.929], [0.0, 5.61, 2.929], [0.0, 0.0, 2.929], [1.619, 2.805, 2.929], [3.239, 5.61, 2.929], [-4.862, 2.787, 4.892], [-3.222, 5.61, 4.884], [-1.605, 2.817, 4.899], [-0.001, 5.608, 4.892], [-0.008, -0.035, 4.89], [1.614, 2.82, 4.892], [3.209, 5.611, 4.892], [-6.49, 3.741, 5.496], [3.257, 3.736, 5.537], [-3.247, 3.743, 5.527], [-1.611, 6.523, 5.61], [-1.627, 0.926, 5.491], [0.007, 3.756, 5.584], [1.602, 6.539, 5.599], [-1.645, 0.916, 7.428], [-6.51, 3.772, 7.431], [3.327, 3.708, 7.479], [-3.292, 3.748, 7.473], [1.54, 6.528, 7.567], [-1.568, 6.459, 7.574], [0.015, 3.808, 7.555], [-1.641, 2.793, 8.021], [1.667, 2.83, 8.099], [-1.64, 8.4, 8.083], [3.233, 5.587, 8.12], [-4.918, 2.829, 8.123], [0.004, 5.601, 8.428], [-3.208, 5.576, 8.285], [-1.739, 2.832, 9.921], [-1.556, 8.346, 9.97], [3.115, 5.587, 10.019], [1.732, 2.895, 10.019], [-5.055, 2.923, 10.06], [-3.128, 5.443, 10.26], [-0.052, 3.508, 10.646], [-6.639, 3.87, 10.805], [-3.313, 3.565, 10.81], [1.711, 6.702, 10.774], [-1.706, 0.956, 10.922], [3.358, 3.717, 10.968], [-1.716, 6.727, 11.075], [0.124, 5.477, 10.571], [-0.063, 1.93, 11.931], [4.733, 4.865, 12.075], [-3.468, 1.979, 12.169], [2.819, 2.908, 12.877], [-0.731, 7.064, 12.888], [0.923, 4.975, 13.324], [-3.714, 3.874, 14.244], [-0.708, 0.487, 14.229], [3.264, 5.393, 14.308], [0.365, 2.773, 14.416], [-1.342, 4.679, 14.399], [-4.882, 1.543, 14.459], [-6.294, 3.643, 14.558], [-3.07, 6.364, 14.522], [-2.262, 2.18, 15.773], [2.632, 3.145, 15.977], [-0.713, 6.93, 15.996], [-4.871, 3.142, 16.555], [4.719, 5.083, 16.511], [-0.086, 4.14, 16.512], [2.027, 5.955, 17.075], [-2.842, 4.976, 17.067], [0.409, 1.262, 17.063], [-6.113, 2.125, 18.487], [3.561, 4.05, 18.48], [-1.283, 3.054, 18.389], [-0.485, 5.442, 18.813], [-5.294, 4.528, 18.791], [-2.064, 0.784, 18.93], [-2.038, 7.301, 18.733], [1.19, 3.536, 18.77], [-3.645, 2.601, 18.863], [1.963, 5.879, 20.29], [-2.881, 4.961, 20.268], [0.375, 1.209, 20.288], [-5.118, 3.052, 20.872], [4.665, 4.858, 20.91], [-0.234, 3.963, 20.854], [-0.716, 6.832, 21.449], [2.521, 3.101, 21.453], [-2.312, 2.147, 21.49], [0.95, 5.022, 22.793], [-3.904, 4.104, 22.78], [-0.64, 0.293, 22.862], [-4.692, 1.712, 23.169], [-3.101, 6.362, 23.349], [0.127, 2.623, 23.157], [3.344, 5.466, 23.146], [-1.525, 4.547, 23.108], [-6.362, 3.624, 23.196], [-0.655, 6.859, 24.681], [2.59, 3.137, 24.713], [-2.263, 2.22, 24.673], [-4.871, 3.205, 25.218], [4.76, 5.099, 25.289], [-0.117, 4.077, 25.207]]}, "structure_relaxed_in_r2scan": {"lattice_angstrom": [[6.478, 5.61, 0.0], [-8.097, 2.805, 0.0], [1.374, -2.657, 40.865]], "species": ["Mg", "Mg", "Mg", "Ir", "Ir", "Ir", "Ir", "Ir", "Ir", "Ir", "Ir", "Ir", "Zn", "Mg", "Zn", "Zn", "Mg", "Zn", "O", "O", "O", "O", "O", "Mg", "Mg", "O", "Zn", "Zn", "Zn", "O", "O", "Zn", "O", "O", "O", "O", "O", "Zn", "Zn", "Zn", "Zn", "Zn", "Zn", "Zn", "Zn", "Zn", "Zn", "Zn", "O", "O", "O", "O", "O", "O", "O", "Zn", "Zn", "Zn", "Zn", "Zn", "Zn", "Zn", "O", "O", "O", "O", "O", "O", "O", "Zn", "Zn", "Zn", "Zn", "Zn", "Zn", "Zn", "O", "O", "O", "O", "O", "O", "O", "Zn", "Zn", "Zn", "Zn", "Zn", "Zn", "Zn", "O", "O", "O", "O", "O", "O", "O", "Zn", "Zn", "Zn", "Zn", "Zn", "Zn", "Zn", "O", "O", "O", "O", "O", "O", "O", "Zn", "Zn", "Zn", "Zn", "Zn", "Zn", "Zn", "O", "O", "O", "O", "O", "O", "O", "Zn", "Zn", "Zn", "Zn", "Zn", "Zn", "O", "O", "O", "O", "O", "O", "O", "Zn", "Mg", "Mg", "Mg", "Mg", "Mg", "Ir", "Ir", "Ir", "Ir", "Ir", "Ir", "Ir", "Ir", "Ir", "Mg", "Mg", "Mg", "Ir", "Ir", "Ir", "Mg", "Mg", "Mg", "Ir", "Ir", "Ir", "Ir", "Ir", "Ir", "Ir", "Ir", "Ir", "Mg", "Mg", "Mg", "Ir", "Ir", "Ir", "Mg", "Mg", "Mg", "Ir", "Ir", "Ir", "Ir", "Ir", "Ir", "Ir", "Ir", "Ir", "Mg", "Mg", "Mg", "Ir", "Ir", "Ir"], "cartesian_positions_angstrom": [[-5.903, 3.038, -15.161], [-0.974, 3.941, -15.102], [3.888, 4.916, -14.913], [0.656, 2.056, -13.681], [-0.141, 6.211, -13.423], [-2.594, 5.598, -13.663], [-4.267, 1.351, -13.523], [-1.797, 1.741, -13.41], [3.164, 2.418, -13.323], [1.712, 4.502, -13.355], [6.144, 5.346, -13.446], [-3.401, 3.414, -12.215], [-6.014, 3.004, -12.498], [-0.731, 3.908, -12.24], [-3.25, 5.747, -11.052], [-1.972, 2.792, -10.251], [3.185, 5.669, -10.921], [-1.749, 8.489, -10.887], [-6.53, 3.762, -10.117], [-0.096, 3.73, -10.292], [-1.671, 6.603, -10.128], [-1.697, 0.879, -10.011], [3.26, 3.802, -10.17], [1.678, 2.825, -10.878], [-4.804, 2.826, -10.005], [1.648, 6.496, -9.947], [0.046, 5.947, -10.861], [-1.635, 0.85, -8.065], [3.27, 3.75, -8.231], [-4.849, 2.848, -7.714], [1.608, 2.868, -7.564], [1.621, 6.423, -8.004], [-0.057, 5.582, -7.497], [0.004, -0.03, -7.453], [-1.551, 2.779, -7.519], [-3.242, 5.624, -7.495], [3.245, 5.556, -7.413], [-6.611, 3.813, -8.122], [-1.633, 6.555, -8.191], [-3.121, 3.795, -8.049], [0.01, 3.782, -8.285], [-4.862, 2.817, -5.61], [-3.249, 5.62, -5.515], [-1.594, 2.8, -5.521], [-0.022, 5.597, -5.523], [0.011, -0.01, -5.486], [1.616, 2.824, -5.576], [3.237, 5.597, -5.458], [-6.454, 3.753, -4.936], [3.226, 3.722, -4.891], [-3.243, 3.723, -4.944], [-1.628, 6.534, -4.892], [-1.612, 0.937, -4.896], [0.01, 3.736, -4.9], [1.6, 6.573, -4.935], [-6.478, 3.74, -2.929], [3.239, 3.74, -2.929], [-3.239, 3.74, -2.929], [-1.619, 6.545, -2.929], [-1.619, 0.935, -2.929], [0.0, 3.74, -2.929], [1.619, 6.545, -2.929], [-4.858, 2.805, -2.296], [-3.239, 5.61, -2.296], [-1.619, 2.805, -2.296], [0.0, 5.61, -2.296], [0.0, 0.0, -2.296], [1.619, 2.805, -2.296], [3.239, 5.61, -2.296], [-4.858, 2.805, -0.316], [-3.239, 5.61, -0.316], [-1.619, 2.805, -0.316], [0.0, 5.61, -0.316], [0.0, 0.0, -0.316], [1.619, 2.805, -0.316], [3.239, 5.61, -0.316], [-6.478, 3.74, 0.316], [3.239, 3.74, 0.316], [-3.239, 3.74, 0.316], [-1.619, 6.545, 0.316], [-1.619, 0.935, 0.316], [0.0, 3.74, 0.316], [1.619, 6.545, 0.316], [-6.478, 3.74, 2.296], [3.239, 3.74, 2.296], [-3.239, 3.74, 2.296], [-1.619, 6.545, 2.296], [-1.619, 0.935, 2.296], [0.0, 3.74, 2.296], [1.619, 6.545, 2.296], [-4.858, 2.805, 2.929], [-3.239, 5.61, 2.929], [-1.619, 2.805, 2.929], [0.0, 5.61, 2.929], [0.0, 0.0, 2.929], [1.619, 2.805, 2.929], [3.239, 5.61, 2.929], [-4.856, 2.788, 4.904], [-3.213, 5.611, 4.89], [-1.598, 2.819, 4.911], [0.008, 5.608, 4.902], [-0.001, -0.037, 4.897], [1.622, 2.824, 4.903], [3.213, 5.611, 4.899], [-6.487, 3.743, 5.482], [3.267, 3.736, 5.528], [-3.242, 3.745, 5.517], [-1.606, 6.522, 5.596], [-1.622, 0.925, 5.475], [0.014, 3.754, 5.575], [1.611, 6.539, 5.587], [-1.635, 0.912, 7.421], [-6.509, 3.775, 7.43], [3.349, 3.714, 7.484], [-3.275, 3.763, 7.478], [1.55, 6.522, 7.58], [-1.543, 6.455, 7.58], [0.028, 3.814, 7.571], [-1.632, 2.787, 7.992], [1.686, 2.832, 8.076], [-1.634, 8.398, 8.069], [3.249, 5.588, 8.117], [-4.906, 2.835, 8.076], [0.02, 5.597, 8.4], [-3.189, 5.584, 8.282], [-1.732, 2.824, 9.902], [-1.569, 8.345, 9.966], [3.138, 5.6, 10.029], [1.753, 2.904, 10.005], [-5.061, 2.932, 10.023], [-3.099, 5.465, 10.286], [-0.044, 3.473, 10.602], [-6.637, 3.874, 10.738], [-3.306, 3.581, 10.74], [1.75, 6.738, 10.734], [-1.679, 0.957, 10.919], [3.37, 3.737, 10.951], [-1.736, 6.75, 11.084], [0.214, 5.427, 10.768], [-0.044, 1.927, 11.918], [4.727, 4.887, 12.101], [-3.512, 2.065, 12.141], [2.836, 2.928, 12.897], [-0.767, 7.008, 12.903], [0.918, 4.946, 13.309], [-3.707, 3.833, 14.266], [-0.683, 0.415, 14.334], [3.274, 5.366, 14.38], [0.379, 2.704, 14.408], [-1.326, 4.614, 14.322], [-4.875, 1.489, 14.434], [-6.258, 3.579, 14.44], [-3.061, 6.291, 14.499], [-2.249, 2.176, 15.734], [2.604, 3.139, 15.95], [-0.741, 6.914, 15.954], [-4.899, 3.128, 16.52], [4.677, 5.026, 16.528], [-0.03, 4.16, 16.445], [2.004, 6.0, 17.104], [-2.865, 5.02, 17.068], [0.392, 1.286, 17.074], [-6.157, 2.241, 18.588], [3.529, 4.133, 18.667], [-1.302, 3.155, 18.374], [-0.528, 5.578, 18.561], [-5.311, 4.644, 18.572], [-2.108, 0.919, 18.658], [-2.067, 7.459, 18.908], [1.13, 3.655, 18.81], [-3.701, 2.724, 18.949], [1.9, 6.006, 20.25], [-2.924, 5.101, 20.22], [0.312, 1.375, 20.242], [-5.201, 3.256, 20.882], [4.559, 5.124, 20.912], [-0.351, 4.164, 20.797], [-0.807, 7.001, 21.488], [2.467, 3.26, 21.498], [-2.42, 2.274, 21.512], [0.854, 5.167, 22.812], [-3.995, 4.244, 22.862], [-0.719, 0.458, 23.002], [-4.855, 1.846, 23.02], [-3.191, 6.512, 23.088], [0.022, 2.761, 22.914], [3.23, 5.607, 23.252], [-1.61, 4.656, 23.205], [-6.434, 3.807, 23.322], [-0.734, 6.94, 24.646], [2.522, 3.24, 24.699], [-2.347, 2.288, 24.658], [-4.887, 3.244, 25.26], [4.745, 5.067, 25.262], [-0.141, 4.097, 25.21]]}}], "notes_on_the_results": {"notes": ["at electron barriers under 0.37 eV the Fermi level is inside r²SCAN's own conduction band, whose electrons may hold the barrier up", "in its cell the two crystals have mixed, so the interface isn't abrupt: the barrier there is that of the mixed layer found, and not of the contact's own crystal and face, and the interface energy includes the heat of that reaction, as far as this thin cell and short search let it go", "the search could add or remove atoms at the chemical potentials given, as if from a reservoir, and the interface energy includes what that gained; had the two crystals been their only source, with pure elements left over, the same cells would give 0.41 J/m², or less if those elements reacted in turn"]}, "run_times": ["structure search with the learned potential PET-MAD (195 atoms): 907 s on 16 vCPUs (AMD EPYC).", "r²SCAN relaxation in our DFT code (195 atoms): 727 s on 16 vCPUs (Intel Xeon).", "r²SCAN single point in our DFT code (195 atoms): 2,438 s on 16 vCPUs (Intel Xeon)."]}